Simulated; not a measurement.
{"formula": "Fr2RbNbTe4", "space_group": "I-42m", "property": "electric field gradients and quadrupole couplings", "method": {"name": "r²SCAN+rVV10", "program": "dft", "known_error": "In our tests on 74 crystals, 83 quadrupole couplings of various elements lay typically 10% from the measured ones, and within 25% four times in five, though small ones can be far off."}, "notes": ["The gradients are for atoms at rest. Vzz is the tensor's principal value of largest size. A coupling is the size of eQVzz/h, for the isotope's tabulated quadrupole moment Q (Stone, IAEA, INDC(NDS)-0833, 2021).", "Spin–orbit coupling is left out, which can move the gradients at and beside Te. In our tests it moved some heavy elements' by next to nothing, and Bi's in Bi₂Se₃ by over half.", "We haven't compared a gradient at Fr with measurement, so the known error doesn't cover it.", "The remaining notes are on the crystal's structure and ground state.", "Nearly all the compounds of Fr from which the hull is built are copies of like elements' compounds, so a missing competing phase is likelier than usual.", "The gap in r²SCAN+rVV10 is typically 20 to 30% too narrow, by our tests.", "With spin–orbit coupling a gap in r²SCAN+rVV10 is usually too narrow, so it needn't be nearer the real one than the gap without."], "structure": {"cell": {"a": 9.26, "c": 8.705}, "sites": [["Fr", "4c", 0, 0.5, 0], ["Rb", "2a", 0, 0, 0], ["Nb", "2b", 0, 0, 0.5], ["Te", "8i", 0.1638, 0.1638, 0.3253]], "relaxed_in": "r²SCAN+rVV10", "starting_structure": "a guess, made by putting other elements into another crystal's structure, with its cell estimated from like compounds, by learned potentials and a fit to DFT's volumes"}, "values": {"sites": {"Fr": {"Vzz_1e21_V_per_m2": -23.7, "asymmetry": 0.34}, "Rb": {"Vzz_1e21_V_per_m2": -5.74, "asymmetry": 0.0, "isotope": "87Rb", "quadrupole_coupling_size_MHz": 18.5, "highest_NQR_line_MHz": 9.26}, "Nb": {"Vzz_1e21_V_per_m2": 0.016, "asymmetry": 0.0, "Vzz_axis": "along c", "isotope": "93Nb", "quadrupole_coupling_size_MHz": 0.127, "highest_NQR_line_MHz": 0.021}, "Te": {"Vzz_1e21_V_per_m2": 3.74, "asymmetry": 0.31}}}, "ground_state": {"method": "r²SCAN+rVV10", "program": "dft", "energy_above_hull_meV_per_atom": 13, "magnetic_order": "none"}, "notes_on_the_results": {"notes": ["By Löwdin's projections, Nb's d orbitals hold 4.02 electrons, and dxy + dx²−y² − (dxz + dyz)/2 − dz² is 0.00, with z along the axis of Vzz. These counts move charge from anions to cations, so they compare only between sites with like neighbours, and to about 0.03 electron. A positive imbalance makes Vzz more positive, but uneven p orbitals, which aren't counted, often outweigh it."]}, "run_times": {"this_property": ["r²SCAN+rVV10 single point with electric field gradients (8 atoms, 5×5×5 k-mesh): 36 s on 4 vCPUs (Intel Xeon).", "r²SCAN+rVV10 single point (8 atoms, 5×5×5 k-mesh): 39 s on 4 vCPUs (Intel Xeon).", "Together these used 5.0 vCPU-minutes."]}}